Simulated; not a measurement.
{"formula": "Sr3Ag2Sn7", "space_group": "P2/m", "property": "relaxed structure and formation energy", "method": {"name": "r²SCAN", "program": "dft", "known_error": "On alloys and other crystals with few anions or none in our tests, it missed measured formation enthalpies by 0.05 eV per atom and volumes by 1.5% on average. Its competing phases and elements may have used any of our builds. Put on one zero, their energies agreed within 0.13 meV per atom in nine of ten, but about one magnetic run in fifty ended in another state."}, "notes": ["A learned potential took the relaxation's first steps, and DFT finished it. No distortion of lower symmetry was looked for, except any that an order of spins or orbitals brings, so the crystal may be unstable against one.", "The values with spin–orbit coupling rest on a further run, with no atom moved. All the others leave it out.", "The hull is built from a list of measured and predicted phases of these elements, in the same method. Most of those were relaxed by a learned potential and then loosely by DFT, which in a few left the potential's cell as it was.", "In our tests the cohesive energies of 22 transition metals missed by 0.4 eV per atom on average, and a compound carries its elements' errors in proportion.", "The states at the Fermi level are averaged over about 0.1 eV.", "A label such as Sr1 counts that element's sites, in the structure's order.", "The formation energy is relative to fcc Sr (ferromagnetic in r²SCAN, unlike the real metal; the moments lower that metal by about 8 meV per Sr atom), fcc Ag and grey Sn.", "r²SCAN puts grey tin, the reference for Sn, about 0.1 eV per atom too far below white tin, the metal (against the real difference in Mehl et al., arXiv:2010.07168). So a metal's formation energy can be about 0.1 eV too high for each Sn atom, as our fit to measured intermetallics also finds, with a wide scatter. That changes its energy above the hull only where elemental Sn is a competing phase."], "values": {"formation_energy_eV_per_atom": -0.405, "energy_above_hull_meV_per_atom": 55, "cohesive_energy_eV_per_atom": 3.23, "band_gap_eV": 0.0, "states_at_fermi_level_per_eV_per_atom": 0.33, "unenhanced_sommerfeld_coefficient_mJ_per_K2_per_mol_of_atoms": 0.78, "density_g_per_cm3": 6.39, "volume_Å3_per_atom": 28.35, "magnetic_order": "none", "formation_energy_with_spin_orbit_eV_per_atom": -0.405, "band_gap_with_spin_orbit_eV": 0.0, "states_at_fermi_level_with_spin_orbit_per_eV_per_atom": 0.33, "dimensions_of_bonding": 3, "is_polar": false, "nearest_neighbours_Å": {"Ag–Sn": 2.69, "Sr–Sn": 3.38}, "neighbours": {"Sr1": "12 Sn (4 at 3.38, 2 at 3.43 and 6 at 3.44 Å) [cuboctahedron]", "Sr2": "10 Sn at 3.61 to 3.78 Å and 4 Ag (2 at 3.66 and 2 at 3.67 Å)", "Ag": "5 Sn (1 at 2.69, 2 at 2.81 and 2 at 2.83 Å) and 4 Sr (2 at 3.66 and 2 at 3.67 Å)", "Sn1": "4 Sr at 3.38 Å and 8 Sn (2 at 3.42, 2 at 3.43 and 4 at 3.45 Å) [cuboctahedron]", "Sn2": "1 Ag at 2.69 Å, 2 Sn at 2.85 Å and 6 Sr (4 at 3.61 and 2 at 3.72 Å)", "Sn3 and Sn4": "2 Ag at 2.81 to 2.83 Å (116° apart), 6 Sn at 3.37 to 3.45 Å and 4 Sr at 3.43 to 3.78 Å [distorted cuboctahedron]"}, "lowest_mixture_of_other_formulas": [{"formula": "SrSn2", "space_group": "P6_3mc", "share_of_atoms": 0.5, "formation_energy_eV_per_atom": -0.604, "structure_is_by_analogy": true}, {"formula": "SrAg2Sn2", "space_group": "I4/mmm", "share_of_atoms": 0.417, "formation_energy_eV_per_atom": -0.381, "structure_is_from": "the Materials Project"}, {"formula": "Sn", "share_of_atoms": 0.083}], "energy_above_that_mixture_meV_per_atom": 55}, "structure": {"cell": {"a": 4.757, "b": 4.798, "c": 15.09, "beta": 99.05}, "sites": [["Sr", "1a", 0, 0, 0], ["Sr", "2n", 0.3189, 0.5, 0.6382], ["Ag", "2m", 0.1344, 0, 0.2667], ["Sn", "1e", 0.5, 0.5, 0], ["Sn", "2m", 0.2238, 0, 0.4473], ["Sn", "2m", 0.4163, 0, 0.8336], ["Sn", "2n", 0.0808, 0.5, 0.1654]], "relaxed_in": "r²SCAN", "before_relaxation": {"source": "a calculated one from the Alexandria database", "space_group": "P2/m", "cell": {"a": 4.798, "b": 4.801, "c": 15.244, "beta": 98.94}, "sites": [["Sr", "1a", 0, 0, 0], ["Sr", "2n", 0.3195, 0.5, 0.6391], ["Ag", "2m", 0.1369, 0, 0.2685], ["Sn", "1e", 0.5, 0.5, 0], ["Sn", "2m", 0.2246, 0, 0.4485], ["Sn", "2m", 0.4152, 0, 0.8339], ["Sn", "2n", 0.0756, 0.5, 0.1649]]}}, "notes_on_the_results": {"notes": ["The crystal's structure is within 0.1 Å of space group Cmmm.", "No moments survive from a start with parallel spins."]}, "run_times": {"relaxation_and_ground_state": ["The learned potential PET-MAD, first guess at the structure, which DFT may not use (12 atoms): 9 s on 4 vCPUs (AMD EPYC).", "r²SCAN single point, 2 runs (12 atoms): 20 s (96 k-points, light settings) and 28 s (32 k-points, spin-polarised) on 4 vCPUs (AMD EPYC).", "r²SCAN single point (12 atoms, 96 k-points, spin-polarised, light settings): 13 s on 16 vCPUs (AMD EPYC).", "r²SCAN relaxation, 2 runs (12 atoms): 27 s (270 k-points, 4 steps) and 28 s (120 k-points, 6 steps) on 16 vCPUs.", "r²SCAN single point with band energies (12 atoms, 140 k-points, bands at 209 k-points): 19 s on 16 vCPUs (AMD EPYC).", "r²SCAN single point with density of states (12 atoms, 60 k-points, 480-point k-mesh for the density of states): 21 s on 16 vCPUs (AMD EPYC).", "r²SCAN+SOC single point with density of states (12 atoms, 60 k-points, 480-point k-mesh for the density of states): 62 s on 16 vCPUs (AMD EPYC).", "Together these used 49 vCPU-minutes."]}}